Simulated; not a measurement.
{"formula": "Cd2MnS3", "space_group": "Cm", "property": "orbital make-up of the electronic states", "method": {"name": "r²SCAN, with Löwdin's projections of the states", "program": "our DFT code", "known_error": "In our tests on 61 crystals, our DFT code and VASP agreed within 0.05 eV on a centre and 1 point on a share nine times in ten, but another choice of orbitals often changes a share by 10 to 60% of itself, and typically moves a centre by 0.1 eV, or by 0.3 for an early metal's d and 0.7 for a metal's p."}, "notes": ["Our DFT code projects the states on free atoms' orbitals, made orthogonal by Löwdin's method, and our own script averages over energy, so counts and shares are approximate.", "A shell's centre is the mean energy of the middle 80% of its filled states, over all its element's atoms, and its marks are the means around their 10% and 90% points. Its count includes its share of the bonds, so a formally empty shell has one too.", "In our tests against measurement (in arXiv:1505.05245 and arXiv:2007.11150), r²SCAN put the d states of Zn and Cd 1.6 to 3.2 eV too high.", "Energies are from the valence-band top, and states are counted down to −12 eV, or −17 for Cd 4d and S 3p. A shell may have gaps between its marks, so its centre is a mean and needn't be a level. Weight in a distant band can pull a mark far out, and the centre too.", "The shares of the highest filled and the lowest empty state are means over any states that are degenerate with them. Those within 0.3 eV can differ, since a flatter band nearby can outweigh that state.", "The remaining notes are on the crystal's structure and ground state.", "A non-collinear magnetic order, of which none was calculated, may be lower.", "r²SCAN can choose the wrong magnetic order, or give one to a crystal that really has none."], "caution": "Some of these results are doubtful; see the notes after them.", "values": {"filled_shells": {"Cd 4d": {"electrons_per_atom": 10.0, "centre_eV": -7.79, "lower_mark_eV": -8.0, "upper_mark_eV": -7.2}, "Mn 3d": {"electrons_per_atom": 5.3, "centre_eV": -2.22, "lower_mark_eV": -3.6, "upper_mark_eV": -0.5}, "S 3p": {"electrons_per_atom": 5.2, "centre_eV": -2.38, "lower_mark_eV": -4.6, "upper_mark_eV": -0.7}}, "shares_within_0.3_eV_of_the_valence_band_top_percent": {"S 3p": 62, "Mn 3d": 32, "Cd 4d": 2, "the rest": 4}, "shares_within_0.3_eV_of_the_conduction_band_bottom_percent": {"S 3p": 8, "Mn 3d": 3, "the rest": 89}, "shares_of_the_highest_filled_state_percent": {"S 3p": 66, "Mn 3d": 29, "Cd 4d": 2, "the rest": 3}, "shares_of_the_lowest_empty_state_percent": {"S 3p": 4, "the rest": 96}}, "structure": {"cell": {"a": 15.1, "b": 4.083, "c": 9.72, "beta": 105.23}, "sites": [["Cd", "2a", 0, 0, 0], ["Cd", "2a", 0.0569, 0, 0.6052], ["Cd", "2a", 0.3316, 0, 0.6628], ["Cd", "2a", 0.6688, 0, 0.3255], ["Mn", "2a", 0.3885, 0, 0.2676], ["Mn", "2a", 0.7253, 0, 0.9408], ["S", "2a", 0.209, 0, 0.7996], ["S", "2a", 0.2699, 0, 0.3942], ["S", "2a", 0.537, 0, 0.4432], ["S", "2a", 0.6023, 0, 0.0582], ["S", "2a", 0.871, 0, 0.1257], ["S", "2a", 0.9308, 0, 0.7335]], "relaxed_in": "r²SCAN", "starting_structure": "a calculated one from the Materials Project"}, "ground_state": {"method": "r²SCAN", "program": "our DFT code", "energy_above_hull_meV_per_atom": 13, "magnetic_order": "antiferromagnetic"}, "notes_on_the_results": {"notes": ["The rest of the states lies in shells that aren't named, such as most elements' outer s, or in no orbital, as between the atoms. At the conduction-band bottom it is so large that the named shells are a poor description. Most metals' empty p shells aren't projected on, so their neighbours' counts and shares take in part of that weight.", "The remaining notes are on the crystal's structure and ground state.", "In its magnetic order, a distortion shifts atoms by up to 0.02 Å, which is averaged out in the structure that is given.", "Without a U, the gap in r²SCAN of a compound with moments on an open d shell can be several times too narrow."]}, "run_times": {"this_property": ["Our DFT code, r²SCAN single point with density of states (24 atoms, 48 k-points, 336-point k-mesh for the density of states, spin-polarised): 9.0 min on 16 vCPUs (Intel Xeon)."]}}